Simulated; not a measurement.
{"formula": "NiPd4Au", "space_group": "Pmmm", "property": "relaxed structure and formation energy", "method": {"name": "r²SCAN", "program": "dft", "known_error": "On magnetic metals in our tests, it missed measured formation enthalpies by 0.08 eV per atom and volumes by 2% on average. Its competing phases and elements may have used any of our builds. Put on one zero, their energies agreed within 0.13 meV per atom in nine of ten, but about one magnetic run in fifty ended in another state."}, "notes": ["A learned potential took the relaxation's first steps, and DFT finished it. No distortion of lower symmetry was looked for, except any that an order of spins or orbitals brings, so the crystal may be unstable against one.", "The values with spin–orbit coupling rest on a further run, with no atom moved and the spins started along c. All the others leave it out.", "The hull is built from a list of measured and predicted phases of these elements, in the same method. Most of those were relaxed by a learned potential and then loosely by DFT, which in a few left the potential's cell as it was.", "In our tests the cohesive energies of 22 transition metals missed by 0.4 eV per atom on average, and a compound carries its elements' errors in proportion.", "The states at the Fermi level are averaged over about 0.1 eV.", "A label such as Pd1 counts that element's sites, in the structure's order.", "The formation energy is relative to ferromagnetic fcc Ni, fcc Pd (ferromagnetic in r²SCAN, unlike the real metal; the moments lower that metal by about 10 meV per Pd atom) and fcc Au.", "Our list of phases has no other structure of this formula, so none was compared.", "r²SCAN can give a metal moments that are too large, or that the real one lacks, and can choose the wrong order."], "values": {"formation_energy_eV_per_atom": -0.013, "energy_above_hull_meV_per_atom": 39, "cohesive_energy_eV_per_atom": 4.09, "band_gap_eV": 0.0, "states_at_fermi_level_per_eV_per_atom": 0.9, "unenhanced_sommerfeld_coefficient_mJ_per_K2_per_mol_of_atoms": 2.11, "density_g_per_cm3": 12.7, "volume_Å3_per_atom": 14.85, "magnetic_order": "ferromagnetic", "kind_of_order_is_decided_in_this_method": true, "net_moment_μB_per_formula_unit": 1.95, "formation_energy_with_spin_orbit_eV_per_atom": -0.017, "band_gap_with_spin_orbit_eV": 0.0, "states_at_fermi_level_with_spin_orbit_per_eV_per_atom": 0.87, "dimensions_of_bonding": 3, "is_polar": false, "nearest_neighbours_Å": {"Pd–Pd": 2.6, "Ni–Pd": 2.66, "Au–Au": 2.77}, "neighbours": {"Ni": "10 Pd (2 at 2.66 and 8 at 2.71 Å) and 2 Ni at 2.77 Å [cuboctahedron]", "Pd1": "1 Ni at 2.66 Å, 7 Pd (4 at 2.74, 2 at 2.77 and 1 at 3.00 Å) and 4 Au at 2.81 Å [cuboctahedron]", "Pd2": "7 Pd (1 at 2.60, 4 at 2.74 and 2 at 2.77 Å), 4 Ni at 2.71 Å and 1 Au at 2.86 Å [cuboctahedron]", "Au": "2 Au at 2.77 Å and 10 Pd (8 at 2.81 and 2 at 2.86 Å) [cuboctahedron]"}, "lowest_mixture_of_other_formulas": [{"formula": "NiPd3", "space_group": "P4/mmm", "share_of_atoms": 0.667, "formation_energy_eV_per_atom": -0.023, "structure_is_by_analogy": true}, {"formula": "PdAu", "space_group": "I4_1/amd", "share_of_atoms": 0.333, "formation_energy_eV_per_atom": -0.111, "structure_is_from": "our own calculations"}], "energy_above_that_mixture_meV_per_atom": 39}, "structure": {"cell": {"a": 2.772, "b": 3.861, "c": 8.325}, "sites": [["Ni", "1a", 0, 0, 0], ["Pd", "2q", 0, 0, 0.3197], ["Pd", "2t", 0.5, 0.5, 0.1564], ["Au", "1h", 0.5, 0.5, 0.5]], "relaxed_in": "r²SCAN", "before_relaxation": {"source": "a calculated one from the Alexandria database", "space_group": "Pmmm", "cell": {"a": 2.806, "b": 3.857, "c": 8.467}, "sites": [["Ni", "1a", 0, 0, 0], ["Pd", "2q", 0, 0, 0.3206], ["Pd", "2t", 0.5, 0.5, 0.1552], ["Au", "1h", 0.5, 0.5, 0.5]]}}, "run_times": {"relaxation_and_ground_state": ["The learned potential PET-OMat, first guess at the structure, which DFT may not use (6 atoms): 8 s on 4 vCPUs (AMD EPYC).", "r²SCAN single point (6 atoms, 96 k-points, spin-polarised): 31 s on 4 vCPUs (AMD EPYC).", "r²SCAN single point, 3 runs (12 atoms, spin-polarised): from 18 s (240 k-points, light settings) to 70 s (480 k-points) on 16 vCPUs (AMD EPYC), summing to 1.8 min.", "r²SCAN relaxation (6 atoms, 420 k-points, spin-polarised, 5 steps): 14 s on 16 vCPUs (AMD EPYC).", "r²SCAN single point, 4 runs (6 atoms): from 13 s (480 k-points, light settings) to 26 s (936 k-points, spin-polarised) on 4 vCPUs (AMD EPYC), summing to 86 s.", "r²SCAN single point, 9 runs (spin-polarised): from 9 s (12 atoms, 256 k-points, light settings) to 42 s (24 atoms, 128 k-points, light settings) on 16 vCPUs (AMD EPYC), summing to 3.8 min.", "r²SCAN relaxation (12 atoms, 210 k-points, spin-polarised, 9 steps): 3.4 min on 16 vCPUs (AMD EPYC).", "r²SCAN single point with band energies (6 atoms, 936 k-points, bands at 422 k-points, spin-polarised): 20 s on 16 vCPUs (AMD EPYC).", "r²SCAN single point with density of states (6 atoms, 216 k-points, 1,728-point k-mesh for the density of states, spin-polarised): 15 s on 16 vCPUs (AMD EPYC).", "r²SCAN+SOC single point with density of states (6 atoms, 216 k-points, 1,728-point k-mesh for the density of states): 36 s on 16 vCPUs (AMD EPYC).", "Together these used 2.9 vCPU-hours."]}}